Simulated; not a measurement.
{"formula": "Tl5InI6", "space_group": "C2/m", "property": "electric field gradients and quadrupole couplings", "method": {"name": "r²SCAN+rVV10", "program": "dft", "known_error": "In our tests on 74 crystals, 83 quadrupole couplings of various elements lay typically 10% from the measured ones, and within 25% four times in five, though small ones can be far off."}, "notes": ["The gradients are for atoms at rest. Vzz is the tensor's principal value of largest size. A coupling is the size of eQVzz/h, for the isotope's tabulated quadrupole moment Q (Stone, IAEA, INDC(NDS)-0833, 2021). A site's number counts its element's sites in the structure's order.", "Spin–orbit coupling is left out, which can move the gradients at and beside Tl, In and I. In our tests it moved some heavy elements' by next to nothing, and Bi's in Bi₂Se₃ by over half.", "We haven't compared a gradient at Tl1, Tl2 and Tl3 with measurement, so the known error doesn't cover it.", "The remaining notes are on the crystal's structure and ground state.", "Without spin–orbit coupling, the gap in r²SCAN+rVV10 of a halide of Tl or Pb is typically about 10% too narrow.", "With spin–orbit coupling a gap in r²SCAN+rVV10 is usually too narrow, so it needn't be nearer the real one than the gap without."], "caution": "Some of these results are doubtful; see the notes after them.", "structure": {"cell": {"a": 8.503, "b": 14.725, "c": 8.502, "beta": 109.47}, "sites": [["Tl", "2a", 0, 0, 0], ["Tl", "4g", 0, 0.3321, 0], ["Tl", "4h", 0, 0.1662, 0.5], ["In", "2d", 0, 0.5, 0.5], ["I", "4i", 0.252, 0, 0.75], ["I", "8j", 0.2484, 0.3342, 0.7485]], "relaxed_in": "r²SCAN+rVV10", "starting_structure": "a calculated one from the Alexandria database"}, "values": {"sites": {"Tl1": {"Vzz_1e21_V_per_m2": 0.37, "asymmetry": 0.96}, "Tl2": {"Vzz_1e21_V_per_m2": 0.22, "asymmetry": 0.03}, "Tl3": {"Vzz_1e21_V_per_m2": 0.154, "asymmetry": 0.51}, "In": {"Vzz_1e21_V_per_m2": 0.086, "asymmetry": 0.04, "isotope": "115In", "quadrupole_coupling_size_MHz": 1.6, "highest_NQR_line_MHz": 0.267}, "I1": {"Vzz_1e21_V_per_m2": 0.96, "asymmetry": 0.19, "Vzz_axis": "along its bonds to In and Tl", "isotope": "127I", "quadrupole_coupling_size_MHz": 16.0, "highest_NQR_line_MHz": 4.78}, "I2": {"Vzz_1e21_V_per_m2": 1.03, "asymmetry": 0.2, "Vzz_axis": "along its bonds to In and Tl", "isotope": "127I", "quadrupole_coupling_size_MHz": 17.2, "highest_NQR_line_MHz": 5.12}}}, "ground_state": {"method": "r²SCAN+rVV10", "program": "dft", "energy_above_hull_meV_per_atom": 27, "magnetic_order": "none"}, "notes_on_the_results": {"notes": ["By Löwdin's projections, I1's p orbital along the axis of Vzz holds 1.74 electrons, and the two across it 1.74 each on average; I2's p orbital along the axis of Vzz holds 1.74 electrons, and the two across it 1.74 each on average. These counts move charge from anions to cations, so they compare only between sites with like neighbours, and to about 0.03 electron. In our tests an imbalance of under 0.2 electron followed the gradient poorly.", "Where the asymmetry is near 1, Vzz's sign and axis say little."]}, "run_times": {"this_property": ["r²SCAN+rVV10 single point with electric field gradients (12 atoms, 84 k-points): 19 s on 16 vCPUs (Intel Xeon).", "r²SCAN+rVV10 single point (12 atoms, 84 k-points): 17 s on 16 vCPUs (Intel Xeon).", "Together these used 9.6 vCPU-minutes."]}}